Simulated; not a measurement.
{"formula": "La2Pd3Al", "space_group": "P6_3/mmc", "property": "optical response and colour of a metal", "method": {"name": "r²SCAN", "program": "dft", "known_error": "In our tests on 21 metals, its reflectance near 633 nm missed the measured one by 4 percentage points in the median, but by 19 to 28 in copper, TiN and AuAl₂, and in an earlier test by 38 in VN."}, "notes": ["The spectrum is that of independent particles, without local fields or spin–orbit coupling. The free electrons' damping isn't calculated, but taken as 0.1 eV. The transitions between bands are smeared by 0.1 eV, and their lifetimes, which would smooth peaks and dips, are left out.", "A reflectance is a flat surface's at normal incidence, and the colour is that of its mirror reflection in daylight. They and ε are means over polarisations. The film is free-standing and has that mean ε, and the sunlight is AM1.5G. The sphere is far smaller than the wavelength, and a value for a range is a mean over photon energy.", "r²SCAN misplaces the f levels of La, so the transitions from or to them are unreliable.", "The lowest plasmon is taken as the first energy at which ε₁ rises through zero with an ε₂ under 2, or under 5 if that zero is sharp. The strongest peak of energy loss can lie far higher. Over 8 eV ε₁ often grazes zero, so the plasmon can be many eV wide, and another zero could have counted. Its energy hasn't been tested against measurement."], "structure": {"cell": {"a": 5.751, "c": 8.462}, "sites": [["La", "4f", "1/3", "2/3", 0.0616], ["Pd", "6h", 0.8342, 0.6684, 0.25], ["Al", "2a", 0, 0, 0]], "relaxed_in": "r²SCAN", "starting_structure": "a calculated one from the Alexandria database"}, "values": {"unscreened_plasma_energy_of_free_electrons_eV": 2.86, "least_unscreened_plasma_energy_over_polarisations_eV": 2.31, "polarisation_of_plasmon_and_onset": "along c", "lowest_plasmon_eV": 11.97, "interband_onset_eV": null, "reflectance_percent": {"450 nm": 48, "550 nm": 58, "633 nm": 61, "650 nm": 62}, "permittivity_at_633_nm": {"ε1": -6.5, "ε2": 22}, "interband_ε2": {"0.5 eV": 92, "0.75 eV": 61, "1 eV": 35, "1.25 eV": 29, "1.5 eV": 32, "2 eV": 21, "3 eV": 13, "5 eV": 8.1}, "plasmonic_quality_−ε1/ε2_at_633_nm": 0.3, "colour_CIELAB": {"L*": 81, "a*": -1, "b*": 9, "C*": 9}, "sunlight_absorbed_by_an_opaque_piece_percent": 39, "daylight_through_a_10_nm_film_percent": 24, "width_of_hyperbolic_range_eV": 0.0, "absorption_of_a_small_sphere_in_water_um2_per_um3": {"400 to 700 nm": 17, "700 to 1350 nm": 4.6}, "mean_interband_ε2_from_800_to_2500_nm": 46}, "ground_state": {"method": "r²SCAN", "program": "dft", "energy_above_hull_meV_per_atom": 54, "magnetic_order": "none"}, "notes_on_the_results": {"notes": ["The free electrons' plasma energy is 2.86 eV (2.3 across c and 3.7 along c). The plasmon is given for light polarised along c, where the crystal conducts best. That polarisation's ε₁ first rises through zero at 2.72 eV, but with an ε₂ of 12 that is too damped to count as a plasmon. The lowest zero that is sharp, or has little loss, is the plasmon at 11.97 eV.", "For light polarised along c, the ε₂ of the transitions between bands is already over 1 at 0.3 eV, the lowest energy that is looked at, so no onset is given. A clear window, in which it stays under 1 just above the plasmon, is looked for only where the plasmon lies under 5 eV.", "The absorption of a small sphere of it in water has no strong, clear peak between 0.5 and 5 eV, but rises to 64 μm² per μm³ by 5 eV. The sphere's plasmon needs ε₁ near −3.5 and a small ε₂.", "From 2.72 eV to 3.07 eV, ε₁ is negative for one polarisation and positive for another, and that is the widest of several such stretches. But to count as hyperbolic it has to be larger in size than ε₂ in both, and no such range is 0.05 eV wide. Within that stretch it comes nearest at 2.85 eV, where ε is −2.2 + 13i across c and 1.5 + 13i along c."]}, "run_times": {"this_property": ["r²SCAN single point with independent-particle optics (12 atoms, 320 k-points, 228 bands, k·p interpolation between the k-points): 2.5 min on 4 vCPUs (AMD EPYC)."]}}